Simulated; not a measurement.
{"formula": "Hf2VFe3", "space_group": "R-3m", "property": "surface energy and work function", "of": {"face": "(1 0 -1 1)", "termination": "half a plane of Fe, with Hf at 0.51 Å beneath it as cut"}, "method": {"name": "r²SCAN on a slab", "program": "dft", "known_error": "In our r²SCAN tests on four faces of Fe and Ni, work functions were 0.25 to 1.0 eV too low, and Fe's mean surface energy matched measurement; other magnets' are untested."}, "notes": ["The slab was started in the crystal's magnetic order, and no other was tried at the face.", "The surface stress is rough: in our test on one face of a metal, it went from 0.8 to 1.9 N/m with the mesh and the thickness.", "The moments are sizes, for each element's outermost atoms, however deep those lie. Each is within a sphere whose radius is about 0.4 of its atom's shortest bond, so a change in that bond at the face changes the value by that alone.", "The cut leaves half of one plane on each side, and a face that ends in a whole plane can have very different values.", "The cut breaks 32.2 Hf–Fe (2.93 to 2.94 Å), 13.8 Hf–Hf (3.05 to 3.08 Å), 9.2 Fe–Fe (2.52 Å), 9.2 Hf–V (2.95 Å) and 4.6 V–Fe (2.50 Å) bonds per nm², for the two new faces together.", "The slab is bare and stoichiometric. A learned potential (PET-OMat) chose its cut and starting positions, from which r²SCAN relaxed it. A reconstruction may have been missed, and no other thickness was tried.", "The values leave out spin–orbit coupling.", "The remaining notes are on the crystal's structure and ground state.", "r²SCAN puts the magnetic metals Cr, Fe and Co too low in energy beside many of their compounds, so one that has been made can seem unstable, most of all where that element is among its competing phases.", "r²SCAN can give a metal moments that are too large, or that the real one lacks, and can choose the wrong order."], "values": {"surface_energy_J_per_m2": 2.79, "work_function_eV": 3.19, "tensile_surface_stress_averaged_over_directions_N_per_m": 2.3, "outer_atoms_move_out_from_slab_middle_A": {"Fe": -0.2}, "moment_within_spheres_of_topmost_atoms_μB": {"Fe": 2.54, "Hf": 0.4, "V": 1.46}, "their_moment_within_spheres_in_the_crystal_μB": {"Fe": 2.3, "Hf": 0.34, "V": 1.18}}, "structure": {"cell": {"a": 5.034, "c": 12.189}, "sites": [["Hf", "6c", 0, 0, 0.375], ["V", "3a", 0, 0, 0], ["Fe", "9d", 0.5, 0, 0.5]], "relaxed_in": "r²SCAN", "starting_structure": "a calculated one from the Alexandria database", "slab": {"atoms": 36, "thickness_A": 12.3, "surface_cell": {"a": 5.03, "b": 8.63, "gamma": 90.0}}}, "ground_state": {"method": "r²SCAN", "program": "dft", "energy_above_hull_meV_per_atom": 10, "magnetic_order": "ferrimagnetic"}, "notes_on_the_results": {"notes": ["Another cut of this face gives 2.57 J/m², as the mean of its two sides."]}, "run_times": {"this_property": ["The learned potential PET-OMat, first guess at the structure, which DFT may not use (6 atoms): 14 s on 4 vCPUs (Intel Xeon).", "The learned potential PET-OMat, screening and relaxations of candidate slabs, 4 runs (at most 96 atoms): from 43 s (1 face) to 2.8 min (12 faces) on 16 vCPUs (Intel Xeon), summing to 5.1 min.", "r²SCAN relaxation in a fixed cell, 5 runs (spin-polarised, cell with vacuum): from 54 s (18 atoms, 64 k-points, 7 steps) to 3.4 min (36 atoms, 32 k-points, 6 steps) on 16 vCPUs (AMD EPYC), summing to 9.5 min.", "r²SCAN single point, 10 runs (spin-polarised): from 33 s (6 atoms, 1,936 k-points) to 3.8 min (36 atoms, 66 k-points, cell with vacuum) on 16 vCPUs (AMD EPYC), summing to 15 min.", "Together these used 8.0 vCPU-hours.", "These runs were for 5 cuts of its faces together."]}}